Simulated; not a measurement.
{"fragment": "CCHCHCO", "formula": "C4H2O", "face": "Ir(100)", "about": "Part of a network of reactions for the thermal atomic layer deposition of Ir on itself. The slab was cut from the crystal at rev-vdW-DF2's lattice (a = 3.859 Å), and is 7.7 Å thick, with its lowest 60% of atoms held. In rev-vdW-DF2 its surface energy is 22% above that of the lowest face that was tried, (111). In rev-vdW-DF2's tests of this slab with Cl, CO and an adatom, a finer k-mesh than the energies' moved an energy of adsorption by up to 0.009 eV (0.5%), a wider cell (where the site was the same) by 0.02 eV (0.9%), and more held layers by 0.06 eV (3.3%), where the percentages are of those energies' mean size. This face is as it was cut. A real clean Ir(100) takes on a denser, nearly hexagonal top layer, which many adsorbates undo, and which wasn't calculated.", "method": "Plane-wave PAW DFT. rev-vdW-DF2 made the structures and vibrations, from starts that learned potentials proposed, and r²SCAN+rVV10, optB88-vdW and RPBE are single points on those structures. optB88-vdW is close kin to rev-vdW-DF2, so their agreement shows little, and RPBE has no dispersion, so it binds large fragments too weakly. A star marks what is adsorbed. Each fragment is alone in its cell on a clean face, where a film that grows is crowded and rough. Energies are electronic, with no zero-point energy unless they say so. The slab is Ir80, with its lowest 48 atoms held, in a cell of 1.19 nm² by 25 Å, with a dipole correction. Its k-mesh is 2×2 shifted for structures and 3×3 shifted for energies, which are extrapolated from a Gaussian smearing of 0.2 eV. Each energy had a search for lower electronic states. rev-vdW-DF2's also tested for a magnet, and the other methods have spin only where it found one. Free molecules and solids were relaxed in rev-vdW-DF2 too, in cells and meshes of their own, and each method has one cutoff for them and the slab. Atoms count as bonded within 1.22 times the sum of their covalent radii plus 0.1 Å, and hollows of different stacking aren't told apart. Wavenumbers are with the slab held still, so by the reduced mass the stretch of a bond to one of its atoms is too low, by up to about half where that atom is much the lighter.", "search": "The learned potential PET-MAD relaxed 112 starts, which were made by docking it at random sites. It then tried 96 changes to the lowest. Another learned potential relaxed 144 more starts. DFT relaxed 5 of the proposed structures.", "known_errors": ["Against 9 binding energies of H, O and small molecules on Ru, Rh and Ir, derived from measurements, the mean absolute error was 0.33 eV (29% of the mean size) in rev-vdW-DF2, 0.49 (43%) in r²SCAN+rVV10, 0.33 (29%) in optB88-vdW and 0.29 (25%) in RPBE. In rev-vdW-DF2, all of them were too strong. RPBE's error is mostly that of NH₃ and two alkanes, which it binds too weakly or not at all. In rev-vdW-DF2, 7 differences between them of over 0.2 eV (0.61 on average) were 25% off, and 100% had the right sign. So rev-vdW-DF2 missed our pass mark (0.2 eV and 25%, with differences under 50% off and 85% right in sign). Trends between faces are barely tested. No measured case had a halogen, a precursor or a large ligand, or was on Mo or a compound.", "A random 75 early fragments were searched again, about three times as hard and from another seed. In rev-vdW-DF2 that found a state over 0.1 eV lower (3% of a mean formation energy) in 6 of them, by at most 0.8 eV. The larger ones among them had had about 50 to 65 starts on PET-MAD, where later ones have 112."], "first_starts_that_became_something_else_on_PET-MAD": {"CCHCCO* + H*": 4, "CHCCHCO*": 2, "cyclo[CCH(CO)CH]*": 2, "CHCHC* + CO*": 1}, "formation_energy_eV": {"reaction": "4 CH4(g) + H2O(g) → CCHCHCO* + 8 H2(g)", "rev-vdW-DF2": 3.8, "r²SCAN+rVV10": 4.23, "optB88-vdW": 3.82, "RPBE": 5.32, "range": "1.52 eV, 35% of their mean size (0.43 eV without RPBE)", "signs": "agree"}, "in_rev-vdW-DF2": {"bonded": "C to 4 Ir; C to 1 Ir; O to 1 Ir", "bonds_to_the_slab_Å": {"C1–Ir(s)": [2.14, 2.14, 2.18, 2.25], "C6–Ir(s)": [1.99], "O7–Ir(s)": [2.14]}, "own_bonds_Å": {"C1–C2": 1.46, "C2–H3": 1.09, "C2–C4": 1.36, "C4–H5": 1.09, "C4–C6": 1.45, "C6–O7": 1.27}, "bader_charge_e": -0.64, "bader_charges_e": {"C1": -0.44, "C2": 0.02, "H3": 0.07, "C4": -0.0, "H5": 0.07, "C6": 0.66, "O7": -1.02}, "work_function_eV": {"clean": 5.81, "with_it": 5.26}, "d_band_centre_of_the_bonded_atoms_when_clean_eV": -2.02, "largest_move_of_a_slab_atom_Å": 0.14, "wavenumbers_cm-1": "106 135 213 267 349 365 386 434 558 604 720 752 914 1026 1079 1114 1313 1405 1470 3072 3100", "poses_and_their_eV_above_it_on_the_structures_mesh": [["C to 2 Ir (×2); C to 1 Ir; O to 2 Ir", -0.02], ["C to 4 Ir; C to 1 Ir; O to 1 Ir", 0.0], ["C to 4 Ir; C to 1 Ir (×3); O to 1 Ir", 0.08], ["C to 2 Ir (×2); C to 1 Ir (×2); O to 2 Ir", 0.13], ["C to 2 Ir (×2); O to 2 Ir", 0.3]], "structure_Å": "C1 0.00 0.00 1.11; C2 0.04 0.25 2.55; H3 -0.46 -0.45 3.23; C4 0.67 1.37 2.99; H5 0.70 1.69 4.04; C6 1.19 2.23 1.95; O7 1.39 3.48 2.10; Ir(s) -1.35 -1.28 0.05; Ir(s) -1.38 1.41 0.02; Ir(s) 1.35 -1.27 0.05; Ir(s) 1.33 1.43 0.14; Ir(s) 1.37 4.21 0.09"}, "run_times": ["a search for a fragment's poses with the learned potential PET-MAD (87 atoms): 1,590 s on 16 vCPUs (Intel Xeon).", "relaxations with a learned potential, and not DFT (87 atoms): 20 s on one shared H100.", "rev-vdW-DF2 relaxation of a slab, 6 runs (80 to 87 atoms): 58 to 398 s each on 16 vCPUs (AMD EPYC, Intel Xeon).", "rev-vdW-DF2 single point on a slab, with a search for lower electronic states, 4 runs (80 to 87 atoms): 29 to 641 s each on 16 vCPUs (AMD EPYC, Intel Xeon).", "r²SCAN+rVV10 single point on a slab, with a search for lower electronic states, 2 runs (80 to 87 atoms): 193 to 389 s each on 16 vCPUs (AMD EPYC, Intel Xeon).", "optB88-vdW single point on a slab, with a search for lower electronic states, 2 runs (80 to 87 atoms): 49 to 134 s each on 16 vCPUs (AMD EPYC, Intel Xeon).", "RPBE single point on a slab, with a search for lower electronic states, 2 runs (80 to 87 atoms): 56 to 69 s each on 16 vCPUs (AMD EPYC).", "rev-vdW-DF2 force constants of an adsorbate by finite differences in the DFT code, 2 runs (87 atoms): 490 s each on 16 vCPUs (AMD EPYC)."]}